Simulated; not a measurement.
{"formula": "KF·4H2O", "space_group": "P2_1/c", "property": "electronic permittivity and Born charges", "method": {"name": "HSE06 perturbation theory, with the ions held, on the structure from r²SCAN+rVV10", "program": "dft", "known_error": "In our tests of HSE06 on 19 crystals without moments, the electronic permittivity was typically 2% from the measured one, and at worst 35% too low, but no tested crystal was molecular or hydrogen-bonded."}, "notes": ["The indices and the reflectance, at normal incidence, hold well below the gap and above the vibrations, and the polarisability is by Clausius and Mossotti's relation. A single permittivity is a mean over directions, and the single index and the reflectance follow from the mean electronic permittivity. The principal indices are listed lowest first, and the birefringence is their spread.", "Tensors have x along a and y in the plane of a and b, and a Born tensor is that of the atom at its site's listed position, with a row for each direction of the field. An element's sites are numbered in the structure's order.", "The structure's stability wasn't tested in HSE06.", "The remaining notes are on the crystal's structure and ground state.", "The gap in r²SCAN+rVV10 is typically 20 to 30% too narrow, by our tests."], "structure": {"cell": {"a": 6.69, "b": 13.091, "c": 6.545, "beta": 90.5}, "sites": [["K", "4e", 0.1644, 0.1307, 0.5002], ["O", "4e", 0.0458, 0.1745, 0.108], ["O", "4e", 0.2143, 0.5691, 0.8885], ["O", "4e", 0.3016, 0.062, 0.8725], ["O", "4e", 0.4631, 0.6856, 0.1373], ["H", "4e", 0.0907, 0.6614, 0.4375], ["H", "4e", 0.1299, 0.1304, 0.0231], ["H", "4e", 0.2524, 0.5887, 0.7508], ["H", "4e", 0.3079, 0.6063, 0.9774], ["H", "4e", 0.304, 0.5097, 0.4141], ["H", "4e", 0.4334, 0.088, 0.9122], ["H", "4e", 0.4088, 0.7469, 0.6048], ["H", "4e", 0.4182, 0.6693, 0.2753], ["F", "4e", 0.337, 0.6314, 0.5098]], "relaxed_in": "r²SCAN+rVV10", "starting_structure": "a measured one from the Crystallography Open Database"}, "values": {"electronic_permittivity": 1.85, "refractive_index": 1.36, "principal_refractive_indices": [1.361, 1.361, 1.362], "birefringence": 0.001, "reflectance_below_the_gap": 0.023, "electronic_polarisability_Å3_per_formula_unit": 7.57, "electronic_permittivity_tensor": [[1.85, 0, 0], [0, 1.86, 0], [0, 0, 1.85]], "born_charges_e": [{"site": "K", "mean": 1.13, "tensor": [[1.13, -0.01, -0.01], [-0.01, 1.12, 0], [0, -0.02, 1.12]]}, {"site": "O1", "mean": -0.98, "tensor": [[-1.16, 0.12, 0.1], [0.09, -0.91, 0.02], [0.06, 0.03, -0.88]]}, {"site": "O2", "mean": -0.97, "tensor": [[-0.88, 0, -0.04], [-0.04, -0.92, -0.07], [-0.07, -0.08, -1.1]]}, {"site": "O3", "mean": -1.0, "tensor": [[-1.04, 0, 0.08], [0, -1.08, -0.05], [0.07, -0.04, -0.89]]}, {"site": "O4", "mean": -1.02, "tensor": [[-0.88, -0.1, -0.09], [-0.09, -1.06, 0.1], [-0.11, 0.09, -1.12]]}, {"site": "H1", "mean": 0.5, "tensor": [[0.86, -0.09, 0.11], [-0.09, 0.31, 0.01], [0.12, 0.01, 0.32]]}, {"site": "H2", "mean": 0.54, "tensor": [[0.67, -0.3, -0.29], [-0.29, 0.49, 0.16], [-0.26, 0.15, 0.46]]}, {"site": "H3", "mean": 0.49, "tensor": [[0.34, -0.01, -0.14], [-0.01, 0.33, -0.11], [-0.13, -0.11, 0.79]]}, {"site": "H4", "mean": 0.53, "tensor": [[0.47, 0.15, 0.25], [0.18, 0.5, 0.26], [0.27, 0.26, 0.61]]}, {"site": "H5", "mean": 0.52, "tensor": [[0.28, 0.01, 0], [0, 0.91, 0.17], [-0.01, 0.16, 0.37]]}, {"site": "H6", "mean": 0.52, "tensor": [[0.82, 0.27, 0.13], [0.24, 0.4, 0.06], [0.11, 0.07, 0.35]]}, {"site": "H7", "mean": 0.53, "tensor": [[0.33, 0.11, 0.09], [0.14, 0.88, 0.25], [0.09, 0.23, 0.38]]}, {"site": "H8", "mean": 0.53, "tensor": [[0.35, 0.07, -0.13], [0.09, 0.36, -0.22], [-0.16, -0.23, 0.89]]}, {"site": "F", "mean": -1.31, "tensor": [[-1.27, 0.04, -0.06], [-0.02, -1.34, -0.03], [0.01, 0.05, -1.31]]}]}, "ground_state": {"method": "r²SCAN+rVV10", "program": "dft", "energy_above_hull_meV_per_atom": 0, "magnetic_order": "none"}, "notes_on_the_results": {"notes": ["Light that passes straight through the layers has indices of 1.361 and 1.362, which differ by 0.001."]}, "run_times": {"this_property": ["HSE06 single point (56 atoms, 6 k-points): 38 s on 16 vCPUs (Intel Xeon).", "HSE06 DFPT permittivity and Born charges with their ground state (56 atoms, 6 k-points, further k-points of its own for the field's response): 2.2 min on 16 vCPUs (Intel Xeon).", "Together these used 46 vCPU-minutes."]}}